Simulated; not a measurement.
{"formula": "In4GeSb2Te", "space_group": "I-42m", "property": "piezoelectric response", "method": {"name": "r²SCAN+rVV10, from the Berry phases and stresses of strained cells, the Born charges and the vibrations at Γ, at 0 K, with the response to a field in r²SCAN", "program": "dft", "known_error": "In our tests of r²SCAN on three crystals like wurtzite, d₃₃ was 2 to 20% from the measured one, and a soft crystal's coefficients, or those whose electrons' and atoms' parts largely cancel, can be much further off."}, "notes": ["The coefficients are the independent ones of one domain, in Voigt's notation, with x along a and y in the plane of a and b. e is for a held strain, and d for a free crystal.", "The values leave out spin–orbit coupling.", "The remaining notes are on the crystal's structure and ground state.", "Without spin–orbit coupling, a narrow gap in r²SCAN+rVV10 of a compound of Sb, Te, Hg or Tl can be too wide as well as too narrow.", "With spin–orbit coupling a gap in r²SCAN+rVV10 is usually too narrow, so it needn't be nearer the real one than the gap without."], "caution": "Some of these results are doubtful; see the notes after them.", "values": {"largest_longitudinal_e_C_per_m2": null, "largest_longitudinal_d_pC_per_N": null, "largest_shear_d_pC_per_N": null, "size_of_hydrostatic_d_pC_per_N": null, "largest_longitudinal_g_mV_m_per_N": null, "largest_thickness_coupling_k2_percent": null, "largest_shear_thickness_coupling_k2_percent": null, "largest_clamped_film_e31f_C_per_m2": null, "largest_harvesting_figure_GPa": null, "e_C_per_m2": null, "d_pC_per_N": null}, "structure": {"cell": {"a": 6.442, "c": 12.903}, "sites": [["In", "8i", 0.2283, 0.2283, 0.1225], ["Ge", "2a", 0, 0, 0], ["Sb", "4d", 0, 0.5, 0.25], ["Te", "2b", 0, 0, 0.5]], "relaxed_in": "r²SCAN+rVV10", "starting_structure": "a calculated one from the Materials Project"}, "ground_state": {"method": "r²SCAN+rVV10", "program": "dft", "energy_above_hull_meV_per_atom": 6, "magnetic_order": "none"}, "notes_on_the_results": {"notes": ["The numbers that follow are only as calculated, and are too unsure to count as results. In r²SCAN+rVV10 the least direct gap is only 0.14 eV, which is too small for us to rely on the response to a field.", "Piezoelectric stress coefficients, with x along a and y in the plane of a and b: e₁₄ = 0.20 and e₃₆ = 0.20 C/m². Strain coefficients, for a free crystal, as calculated but too unsure to count: d₁₄ = 7.2 and d₃₆ = 6.8 pC/N.", "Elastic constants, with the atoms free and no field: C₁₁ = 64.0, C₁₂ = 36.7, C₁₃ = 36.0, C₃₃ = 65.4, C₄₄ = 28.3 and C₆₆ = 28.8 GPa.", "The longitudinal e is largest in size along (x, y, z) = (0.58, 0.58, 0.58), at +0.23 C/m². Of that, +0.91 comes from the electrons with the atoms held, and −0.68 from the atoms' shifts.", "A plate's most nearly longitudinal thickness vibration has a coupling k² of up to 0.4%, with the plate's normal along (x, y, z) = (0.58, 0.58, 0.58). Along it, the static permittivity with the cell held is 18.3, and the stiffness against stretching is 84 GPa. A shear thickness vibration's k² is up to 0.9%, with the normal along the lattice's [110]. Its motion is along (x, y, z) = (0.00, 0.00, 1.00), with an e of 0.20 C/m² in size and a stiffness at zero field of 28.3 GPa. The static permittivity along that normal is 18.5.", "In a film that its substrate holds in the plane, the transverse coefficient e₃₁,f, which is the charge on its faces for a stretch in the plane, is up to 0.20 C/m² in size, with the film's normal along a. With that normal, e₃₁,f is −0.20 C/m² for a stretch along (x, y, z) = (0.00, 0.71, −0.71), against +0.20 for one across that. Of the −0.20, −0.79 comes from the electrons with the atoms held, and +0.59 from the atoms' shifts, to which the vibration at 176 cm⁻¹ (53% Sb and 47% In, by kinetic energy) gives +0.32. The harvesting figure e₃₁,f²/ε is up to 0.3 GPa, with the normal along a, where the film's relative permittivity is 18.5.", "In size, the largest longitudinal d is 4.1 pC/N, along (x, y, z) = (0.58, 0.58, 0.58). The largest voltage coefficient g of a plate with electrodes on its faces, which is d over the free crystal's permittivity, both along its normal, is 25.1 mV m/N, along (x, y, z) = (0.58, 0.58, 0.58). The largest shear coefficient of any cut is 7.2 pC/N in size, with the field along a, and the shear in the plane normal to the field. The crystal isn't polar, so an equal pressure on all sides gives no polarisation.", "The electrons' and the atoms' parts largely cancel, so e and the figures that follow from it are rough."]}, "run_times": {"this_property": ["r²SCAN+rVV10 finite-difference Γ-point phonons with their ground state (8 atoms, 147 k-points): 58 s on 16 vCPUs (AMD EPYC).", "r²SCAN DFPT permittivity and Born charges with their ground state (8 atoms, 147 k-points, 8×8×8 k-mesh for the density and further k-points of its own for the field's response): 64 s on 16 vCPUs (AMD EPYC).", "r²SCAN+rVV10 single point with Berry-phase polarisation (8 atoms, 7×7×7 k-mesh): 92 s on 4 vCPUs (AMD EPYC).", "r²SCAN+rVV10 single point with Berry-phase polarisation, 4 runs (8 atoms, 7×7×7 k-mesh): 60 s to 1.9 min each on 16 vCPUs, summing to 5.0 min.", "Together these used 2.0 vCPU-hours."]}}